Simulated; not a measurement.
{"formula": "C18H14O", "space_group": "P2_1", "property": "electric field gradients and quadrupole couplings", "method": {"name": "r²SCAN+rVV10", "program": "dft", "known_error": "In our tests on 74 crystals, 83 quadrupole couplings of various elements lay typically 10% from the measured ones, and within 25% four times in five, though small ones can be far off."}, "notes": ["The gradients are for atoms at rest. Vzz is the tensor's principal value of largest size. A coupling is the size of eQVzz/h, for the isotope's tabulated quadrupole moment Q (Stone, IAEA, INDC(NDS)-0833, 2021). A site's number counts its element's sites in the structure's order.", "Our tests had no ²H. Where water or a CH₃, NH₃ or NH₄ group turns, a measured coupling is an average, and can be far smaller.", "The remaining notes are on the crystal's structure and ground state.", "In a crystal of molecules, the gap in r²SCAN+rVV10 was typically 35 to 45% narrower than by G₀W₀ in our tests."], "caution": "Some of these results are doubtful; see the notes after them.", "values": {"sites": {"C1": {"Vzz_1e21_V_per_m2": 2.55, "asymmetry": 0.32}, "C2": {"Vzz_1e21_V_per_m2": -1.79, "asymmetry": 0.97}, "C3": {"Vzz_1e21_V_per_m2": 2.8, "asymmetry": 0.24}, "C4": {"Vzz_1e21_V_per_m2": 3.38, "asymmetry": 0.44}, "C5": {"Vzz_1e21_V_per_m2": 2.85, "asymmetry": 0.06}, "C6": {"Vzz_1e21_V_per_m2": -2.14, "asymmetry": 0.02}, "C7": {"Vzz_1e21_V_per_m2": 2.92, "asymmetry": 0.11}, "C8": {"Vzz_1e21_V_per_m2": 2.99, "asymmetry": 0.15}, "C9": {"Vzz_1e21_V_per_m2": 1.39, "asymmetry": 0.73}, "C10": {"Vzz_1e21_V_per_m2": -2.26, "asymmetry": 0.06}, "C11": {"Vzz_1e21_V_per_m2": -2.73, "asymmetry": 0.06}, "C12": {"Vzz_1e21_V_per_m2": 2.04, "asymmetry": 0.93}, "C13": {"Vzz_1e21_V_per_m2": 2.75, "asymmetry": 0.23}, "C14": {"Vzz_1e21_V_per_m2": -2.24, "asymmetry": 0.14}, "C15": {"Vzz_1e21_V_per_m2": 2.83, "asymmetry": 0.23}, "C16": {"Vzz_1e21_V_per_m2": 3.02, "asymmetry": 0.09}, "C17": {"Vzz_1e21_V_per_m2": 2.99, "asymmetry": 0.16}, "C18": {"Vzz_1e21_V_per_m2": 3.04, "asymmetry": 0.11}, "H1": {"Vzz_1e21_V_per_m2": 3.0, "asymmetry": 0.2, "isotope": "2H", "quadrupole_coupling_size_MHz": 0.207, "highest_NQR_line_MHz": 0.166}, "H2": {"Vzz_1e21_V_per_m2": 2.85, "asymmetry": 0.06, "isotope": "2H", "quadrupole_coupling_size_MHz": 0.197, "highest_NQR_line_MHz": 0.151}, "H3": {"Vzz_1e21_V_per_m2": 2.6, "asymmetry": 0.06, "isotope": "2H", "quadrupole_coupling_size_MHz": 0.179, "highest_NQR_line_MHz": 0.137}, "H4": {"Vzz_1e21_V_per_m2": 2.83, "asymmetry": 0.07, "isotope": "2H", "quadrupole_coupling_size_MHz": 0.196, "highest_NQR_line_MHz": 0.15}, "H5": {"Vzz_1e21_V_per_m2": 2.88, "asymmetry": 0.06, "isotope": "2H", "quadrupole_coupling_size_MHz": 0.199, "highest_NQR_line_MHz": 0.152}, "H6": {"Vzz_1e21_V_per_m2": 2.66, "asymmetry": 0.04, "isotope": "2H", "quadrupole_coupling_size_MHz": 0.183, "highest_NQR_line_MHz": 0.14}, "H7": {"Vzz_1e21_V_per_m2": 2.91, "asymmetry": 0.07, "isotope": "2H", "quadrupole_coupling_size_MHz": 0.201, "highest_NQR_line_MHz": 0.154}, "H8": {"Vzz_1e21_V_per_m2": 2.67, "asymmetry": 0.05, "isotope": "2H", "quadrupole_coupling_size_MHz": 0.184, "highest_NQR_line_MHz": 0.14}, "H9": {"Vzz_1e21_V_per_m2": 2.85, "asymmetry": 0.07, "isotope": "2H", "quadrupole_coupling_size_MHz": 0.197, "highest_NQR_line_MHz": 0.151}, "H10": {"Vzz_1e21_V_per_m2": 2.82, "asymmetry": 0.06, "isotope": "2H", "quadrupole_coupling_size_MHz": 0.195, "highest_NQR_line_MHz": 0.149}, "H11": {"Vzz_1e21_V_per_m2": 2.93, "asymmetry": 0.06, "isotope": "2H", "quadrupole_coupling_size_MHz": 0.202, "highest_NQR_line_MHz": 0.155}, "H12": {"Vzz_1e21_V_per_m2": 2.85, "asymmetry": 0.06, "isotope": "2H", "quadrupole_coupling_size_MHz": 0.197, "highest_NQR_line_MHz": 0.151}, "H13": {"Vzz_1e21_V_per_m2": 2.88, "asymmetry": 0.05, "isotope": "2H", "quadrupole_coupling_size_MHz": 0.199, "highest_NQR_line_MHz": 0.152}, "H14": {"Vzz_1e21_V_per_m2": 3.17, "asymmetry": 0.01, "isotope": "2H", "quadrupole_coupling_size_MHz": 0.219, "highest_NQR_line_MHz": 0.164}, "O": {"Vzz_1e21_V_per_m2": -16.0, "asymmetry": 0.95, "Vzz_axis": "at 87° to the line to its nearest atom, an H", "isotope": "17O", "quadrupole_coupling_size_MHz": 9.93, "highest_NQR_line_MHz": 2.65}}}, "structure": {"cell": {"a": 10.306, "b": 4.701, "c": 13.619, "beta": 98.23}, "sites": [["C", "2a", 0.0074, 0.0098, 0.218], ["C", "2a", 0.028, 0.4492, 0.6878], ["C", "2a", 0.0394, 0.0821, 0.3966], ["C", "2a", 0.0657, 0.3602, 0.8712], ["C", "2a", 0.107, 0.2041, 0.2104], ["C", "2a", 0.1303, 0.255, 0.6787], ["C", "2a", 0.1383, 0.2758, 0.3876], ["C", "2a", 0.1714, 0.3393, 0.2946], ["C", "2a", 0.2024, 0.4966, 0.9006], ["C", "2a", 0.2199, 0.0905, 0.6738], ["C", "2a", 0.2939, 0.3085, 0.9596], ["C", "2a", 0.3213, 0.8948, 0.664], ["C", "2a", 0.3244, 0.7581, 0.5728], ["C", "2a", 0.3696, 0.1417, 0.004], ["C", "2a", 0.419, 0.8324, 0.7441], ["C", "2a", 0.4215, 0.5608, 0.5624], ["C", "2a", 0.4823, 0, 0.3581], ["C", "2a", 0.4836, 0.1367, 0.2675], ["H", "2a", 0.0025, 0.0396, 0.0147], ["H", "2a", 0.0132, 0.0321, 0.469], ["H", "2a", 0.0797, 0.1386, 0.8503], ["H", "2a", 0.1359, 0.2482, 0.1384], ["H", "2a", 0.1895, 0.375, 0.4539], ["H", "2a", 0.1909, 0.6958, 0.9402], ["H", "2a", 0.2483, 0.4918, 0.2871], ["H", "2a", 0.2428, 0.5525, 0.8331], ["H", "2a", 0.2497, 0.8097, 0.511], ["H", "2a", 0.4178, 0.9403, 0.8144], ["H", "2a", 0.4057, 0.8478, 0.3667], ["H", "2a", 0.423, 0.4542, 0.492], ["H", "2a", 0.4072, 0.0928, 0.2061], ["H", "2a", 0.439, -0.0058, 0.0404], ["O", "2a", 0.0051, 0.8509, 0.047]], "relaxed_in": "r²SCAN+rVV10", "starting_structure": "a measured one from the Crystallography Open Database"}, "ground_state": {"method": "r²SCAN+rVV10", "program": "dft", "energy_above_hull_meV_per_atom": 279, "magnetic_order": "none"}, "notes_on_the_results": {"notes": ["By Löwdin's projections, O's p orbital along the axis of Vzz holds 1.91 electrons, and the two across it 1.50 each on average. These counts move charge from anions to cations, so they compare only between sites with like neighbours, and to about 0.03 electron. In our tests such counts followed large changes of a gradient, but not always those of about 10%.", "Where the asymmetry is near 1, Vzz's sign and axis say little."]}, "run_times": {"this_property": ["r²SCAN+rVV10 single point with electric field gradients (66 atoms, 70 k-points): 58 s on 16 vCPUs (Intel Xeon).", "r²SCAN+rVV10 single point (66 atoms, 70 k-points): 38 s on 16 vCPUs (AMD EPYC).", "Together these used 26 vCPU-minutes."]}}